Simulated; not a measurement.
{"step": "IrCp(CO)2* → IrCp(CO)* + CO*", "covered_by": "H*, 10 in the cell, or 5.5 a nm²", "abbreviations": {"Cp": "cyclopentadienyl, C5H5"}, "face": "Ir(211)", "about": "Part of a network of reactions for the thermal atomic layer deposition of Ir on itself. The slab was cut from the crystal at rev-vdW-DF2's lattice (a = 3.859 Å), and is 8.5 Å thick, with its lowest 50% of atoms held. It has (111) terraces three atoms wide, between (100) steps. In rev-vdW-DF2's tests of this slab with Cl, CO and an adatom, a finer k-mesh than the energies' moved an energy of adsorption by up to 0.008 eV (0.4%), a wider cell (where the site was the same) by 0.009 eV (0.5%), and more held layers by 0.02 eV (1.2%), where the percentages are of those energies' mean size.", "method": "Plane-wave PAW DFT in our DFT code. rev-vdW-DF2 made the structures and vibrations, from starts that learned potentials proposed, and r²SCAN+rVV10, optB88-vdW and RPBE are single points on those structures. optB88-vdW is close kin to rev-vdW-DF2, so their agreement shows little. RPBE has no dispersion, so it binds large fragments too weakly, to the slab and to each other. A star marks what is adsorbed. Energies are electronic, with no zero-point energy unless they say so. PET-MAD ran with D3 dispersion. The slab is Ir120, with its lowest 60 atoms held, in a cell of 1.82 nm² by 25 Å, with a dipole correction. Its k-mesh is 2×2 shifted for structures and 2×2 shifted for energies, which are extrapolated from a Gaussian smearing of 0.2 eV. Each energy had a search for lower electronic states. rev-vdW-DF2's also tested for a magnet, and the other methods have spin only where it found one. In a bond or a structure the slab's atoms are marked (s) and the layer's (l), and z is from the slab's highest atom under the layer alone. Atoms count as bonded within 1.22 times the sum of their covalent radii plus 0.1 Å, and hollows of different stacking aren't told apart. Wavenumbers are with the slab held still, so by the reduced mass the stretch of a bond to one of its atoms is too low, by up to about half where that atom is much the lighter. The layer is held still too, so the stretch of a heavy atom's bond to one of its light atoms can be several times too low. The layer's copies are spectators, and whatever the equation names is added to them. Every structure has that same count, which stay whole on the slab but are arranged anew, and its energy is taken against the layer alone, as its own search arranged it, which needn't be the lowest way. What is added can squeeze the spectators into the rest of a small cell, which can cost more than on a wide face at this coverage. Only a metal atom that is added, bare or in a complex, may bond to spectators, and not if one of its ligands is their like. Any other bond to one counts as another species, and so as another step. Whether such a layer would form, or last at a process's temperature, isn't tested here. Each reactant and product is at its lowest found, in a cell of its own with the whole layer. But IrCp(CO)2* was sought by landing the free molecule, so a lower form may lie behind a barrier. A path may pass through such a form, and the values still count from the given one.", "the_layer_alone_in_rev-vdW-DF2": {"copies_by_their_bonds": {"H to 2 Ir": 10}}, "search": "The learned potential PET-MAD began 18 scans and 40 guesses with the bonds half made, tried tops in 64 further arrangements of the spectators, and refined the lowest. DFT tried 3 of its lowest paths, and a lower one may exist. Moves between sites, of the spectators too, are taken to be faster than the step.", "known_errors": ["Against 15 barriers of small molecules on Ru, Rh, Ir and NiAl, derived from measurements (three are those of functionals that match molecular beams, one of them RPBE), the mean absolute error was 0.41 eV (46% of the mean size) in rev-vdW-DF2, 0.50 (55%) in r²SCAN+rVV10, 0.35 (39%) in optB88-vdW and 0.16 (18%) in RPBE. On average rev-vdW-DF2 put the 7 from the gas 0.56 eV (77%) too low, the 5 splittings on the surface 0.29 eV (31%) too low and the 3 recombinations 0.28 eV (22%) too high. In rev-vdW-DF2, 29 differences between them of over 0.2 eV (0.87 on average) were 58% off, and 86% had the right sign. So rev-vdW-DF2 missed our pass mark (0.2 eV and 25%, with differences under 50% off and 85% right in sign). RPBE met it. Trends between faces are barely tested. No measured case had a halogen, a precursor or a large ligand, or was on Mo or a silicide.", "In all 26 whole reactions that were checked against tabulated enthalpies (of metal halides, carbonyls and RuO₄), all four methods put the way from the gaseous precursor to the film too far uphill, by a mean 1.6 to 1.9 eV a molecule (47% to 57% of the mean size). Their spread doesn't show this error, and how it's shared among the steps is unknown.", "That check is of clean faces. Among spectators only two values were checked, water's binding among O on Ru and CO's barrier to burning among O on Rh (with 0.44 of a layer, against the measured 0.5), and the mean absolute error was 0.18 eV (20% of the mean size) in rev-vdW-DF2, 0.33 (37%) in r²SCAN+rVV10, 0.18 (21%) in optB88-vdW and 0.27 (30%) in RPBE. These are too few for a pass.", "A lower arrangement may exist. A fragment that is no step's reactant has seldom had such a start.", "Of 161 random states and tops on covered faces, a search twice as long from another seed found one lower by over 0.1 eV for 29 (18%), by 1.12 eV at most, and only a higher one for 25. It found one for 1 of the 2 that had none.", "In 14 random cases with no spin in the narrower cells, VASP's r²SCAN+rVV10 gave the saddles' heights over their two ends within 0.008 eV of this program's on average (1.0% of their mean size), and 0.04 eV at worst."], "outcome": "The top is a saddle that was converged on DFT's forces, with a negative curvature along its mode. DFT relaxations from its two sides gave the structures before and after it. Those could stop at 0.05 eV/Å, so either may be a shelf and no true minimum.", "top_above_the_reactants_eV": {"covered": {"rev-vdW-DF2": 0.07, "r²SCAN+rVV10": 0.08, "optB88-vdW": 0.05, "RPBE": 0.02, "range": "0.06 eV, of values near zero (0.03 eV without RPBE)"}, "clean": {"rev-vdW-DF2": 0.07, "r²SCAN+rVV10": 0.06, "optB88-vdW": 0.05, "RPBE": 0.02}}, "top_above_the_free_molecule_eV": {"covered": {"rev-vdW-DF2": -3.56, "r²SCAN+rVV10": -4.16, "optB88-vdW": -3.35, "RPBE": -1.13, "range": "3.03 eV, 99% of their mean size (0.81 eV without RPBE)", "signs": "agree"}, "clean": {"rev-vdW-DF2": -4.83, "r²SCAN+rVV10": -5.45, "optB88-vdW": -4.67, "RPBE": -2.61}}, "rise_of_the_top_from_the_clean_face_eV": {"rev-vdW-DF2": 1.27, "r²SCAN+rVV10": 1.29, "optB88-vdW": 1.31, "RPBE": 1.48, "range": "0.21 eV, 16% of their mean size (0.04 eV without RPBE)", "signs": "agree"}, "entrance": "PET-MAD pressed the molecule through the layer onto the slab and lifted it off in several ways, and DFT relaxed only the highest point of the lowest one or two, with the height of its centre held and springs that keep its bonds from stretching far, which can raise it. A point whose layer then moved by over 0.8 Å is passed over, so the easiest way in may be lower. It lay 3.4 Å from the slab, and at -0.51 eV against the free molecule in rev-vdW-DF2. So no clear barrier over the gas was seen, but the potential may hide one further in.", "rates": {"about": "By transition-state theory, at kT/h over the highest in free energy of the top and the two sides, with no tunnelling, diffusion or count of equivalent paths. Where two fragments meet, a constant is per site, and is to be multiplied by both coverages. The adsorbate's atoms vibrate harmonically on a rigid slab, with imaginary modes and those under 50 cm⁻¹ raised to that, which understates the entropy of what is loosely bound. They leave out the layer's own vibrations and the entropy of its arrangements. The products apart have no energy here, so no rise to them is counted.", "°C": [200, 300, 400], "forward": {"rev-vdW-DF2_zero_point_change_to_the_top_eV": -0.03, "rev-vdW-DF2_prefactor_over_the_top_at_300_°C_per_s": "8.7e+12", "log10_rate_constant_per_s": {"rev-vdW-DF2": [12.4, 12.5, 12.6], "r²SCAN+rVV10": [12.4, 12.5, 12.6], "optB88-vdW": [12.6, 12.7, 12.8], "RPBE": [12.9, 13.0, 13.0], "range": [0.5, 0.5, 0.4], "range_without_RPBE": [0.2, 0.2, 0.2]}}, "from_the_gas": {"about": "Of an ideal gas that is trapped at every collision, and then either leaves or takes this step, on 15 sites a nm². It assumes a free way to where the path begins, which may be a ready hole in the layer, so the real chance may be orders of magnitude lower.", "collisions_per_site_and_s_at_10_Pa": [4600.0, 4100.0, 3800.0], "log10_chance_per_collision_if_the_way_in_is_free": {"rev-vdW-DF2": [0.0, 0.0, 0.0], "r²SCAN+rVV10": [0.0, 0.0, 0.0], "optB88-vdW": [0.0, 0.0, 0.0], "RPBE": [0.0, 0.0, 0.0], "range": [0.0, 0.0, 0.0], "range_without_RPBE": [0.0, 0.0, 0.0]}}}, "in_rev-vdW-DF2": {"apart": {"IrCp(CO)2*": "Ir to 5 Ir; C to 1 Ir (×5)"}, "along_the_path": {"before": {"eV_against_the_top_on_the_structures_mesh": -0.07, "parting_Ir1–C12_Å": 2.08, "bonded": "Ir to 5 Ir; C to 1 Ir (×5)"}, "top": {"eV_against_the_top_on_the_structures_mesh": 0.0, "parting_Ir1–C12_Å": 2.41, "bonded": "Ir to 5 Ir; C to 1 Ir (×5)"}, "after": {"eV_against_the_top_on_the_structures_mesh": -0.15, "parting_Ir1–C12_Å": 3.18, "bonded": "Ir to 5 Ir; C to 1 Ir (×5)"}}, "at_the_top": {"bonds_to_the_slab_Å": {"Ir1–Ir(s)": [2.63, 2.67, 2.74, 2.81, 2.99], "C2–Ir(s)": [2.25], "C4–Ir(s)": [2.23], "C6–Ir(s)": [2.17], "C8–Ir(s)": [2.13], "C12–Ir(s)": [1.92]}, "own_bonds_Å": {"C2–C4": 1.44, "C4–C6": 1.48, "C6–C8": 1.52, "Ir1–C10": 2.24, "C2–C10": 1.51, "C8–C10": 1.52, "Ir1–C12": 2.41, "C12–O13": 1.17, "Ir1–C14": 1.85, "C14–O15": 1.16}, "bader_charge_e": -0.25, "bader_charges_e": {"Ir1": 0.32, "C2": -0.07, "C4": -0.1, "C6": -0.09, "C8": -0.1, "C10": -0.09, "C12": 0.84, "O13": -1.08, "C14": 0.94, "O15": -1.1}, "work_function_eV": {"the_layer_alone": 5.71, "with_it": 5.38}, "wavenumbers_cm-1": "188i 50 59 65 78 105 131 158 206 231 234 316 396 400 427 436 455 504 515 574 610 722 736 825 852 872 918 934 957 968 997 1008 1045 1159 1207 1218 1303 1313 1872 1972 2879 3011 3031 3085 3098", "to_the_nearest_spectators_Å": ["H9–H(l) 2.09", "C2–H(l) 2.58", "C6–H(l) 2.66"], "structure_Å": "Ir1 0.00 0.00 0.88; C2 2.72 1.49 1.99; H3 3.16 0.62 2.47; C4 3.30 2.80 2.11; H5 4.20 3.02 2.69; C6 2.28 3.82 1.80; H7 2.12 4.63 2.51; C8 1.06 3.02 1.36; H9 0.09 3.50 1.57; C10 1.21 1.61 1.87; H11 0.77 1.51 2.88; C12 -1.97 0.95 1.89; O13 -2.00 1.25 3.02; C14 0.48 -1.14 2.25; O15 0.81 -1.89 3.08; Ir(s) -0.42 1.19 -1.47; Ir(s) 0.15 -1.50 -1.41; Ir(s) 2.03 0.24 -0.78; Ir(s) -2.59 0.75 0.09; Ir(s) -2.08 -1.95 0.00; Ir(s) 3.83 1.98 0.10; Ir(s) 3.26 4.70 0.07; Ir(s) 1.44 2.97 -0.74; H(l) -1.50 3.69 0.23; H(l) 4.93 0.80 0.87; H(l) 3.39 6.15 1.12"}}, "doubts": ["Some of these results are doubtful; see the notes after them."], "notes_on_the_results": {"doubts": ["IrCp(CO)2* has a ring that lies on the surface, and holds its Ir by only one carbon, so it's well on the way to splitting.", "IrCp(CO)2* on the clean face has a ring that lies on the slab, and holds its Ir by only one carbon, so it's well on the way to splitting.", "IrCp(CO)2* on the clean face has a pose 0.35 eV lower in rev-vdW-DF2 that counts as broken, though its Ir–C distance is only 2.79 Å, so its energy depends on where a bond is taken to end.", "In rev-vdW-DF2 3 of 5 starts of IrCp(CO)2* on the clean face didn't stay as they were. The lowest of those became Ir(CO)2* + (Cp)*, 0.52 eV below the given state, which may be short-lived.", "On PET-MAD 21 of 112 starts of IrCp(CO)2* on the clean face broke up, so it may split as it lands. Its state is only the lowest that stayed whole."]}, "run_times": ["a search for a fragment's layers with the learned potential PET-MAD (163 atoms): 3,599 s on 16 vCPUs (AMD EPYC).", "anneals by molecular dynamics, and relaxations with a learned potential, and not DFT (130 atoms): 64 s on one shared H100.", "relaxations with a learned potential, and not DFT (130 atoms): 1 s on one shared H100.", "rev-vdW-DF2 relaxation of a slab in our DFT code, 4 runs (130 atoms): 131 to 173 s each on 16 vCPUs (AMD EPYC).", "rev-vdW-DF2 single point on a slab in our DFT code, with a search for lower electronic states, 4 runs (130 to 145 atoms): 121 to 454 s each on 16 vCPUs (AMD EPYC).", "a search for a fragment's poses with the learned potential PET-MAD (135 atoms): 1,987 s on 16 vCPUs (AMD EPYC).", "a search for a step's saddles with the learned potential PET-MAD, 2 runs (135 to 145 atoms): 1,648 to 2,257 s each on 16 vCPUs (AMD EPYC, Intel Xeon).", "a search for a fragment's poses among spectators with the learned potential PET-MAD (145 atoms): 1,414 s on 16 vCPUs (AMD EPYC).", "rev-vdW-DF2 search for a saddle and its ends in our DFT code, with the learned potential PET-MAD choosing the steps (145 atoms): 1,945 s on 16 vCPUs (AMD EPYC).", "r²SCAN+rVV10 single point on a slab in our DFT code, with a search for lower electronic states, 2 runs (130 to 145 atoms): 272 to 549 s each on 16 vCPUs (AMD EPYC, Intel Xeon).", "optB88-vdW single point on a slab in our DFT code, with a search for lower electronic states, 2 runs (130 to 145 atoms): 131 to 171 s each on 16 vCPUs (AMD EPYC, Intel Xeon).", "RPBE single point on a slab in our DFT code, with a search for lower electronic states, 2 runs (130 to 145 atoms): 70 to 86 s each on 16 vCPUs (AMD EPYC).", "rev-vdW-DF2 force constants of an adsorbate by finite differences in our DFT code, 3 runs (145 atoms): 1,209 to 3,641 s each on 16 vCPUs (AMD EPYC, Intel Xeon)."]}